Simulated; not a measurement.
{"formula": "CaCTeO5", "space_group": "Pbca", "property": "surface energy and band edges", "of": {"face": "(1 1 1)", "termination": "O, with 3 O at 0.13 Å beneath it as cut"}, "method": {"name": "r²SCAN on a slab, with HSE06 for the band edges that are marked so", "program": "dft", "known_error": "In our tests on ten faces, ionisation energies were on average 0.4 eV off in HSE06 and 0.8 in r²SCAN, and up to 1.1 and 1.7 too low (MgO), and seven faces' affinities 0.3 and 0.4 eV off on average, and up to 0.9 and 1.2; the surface energy is untested."}, "notes": ["The band edges are the crystal's own, and leave out the face's states in the gap.", "The cut breaks 11.3 Ca–O (2.37 to 2.73 Å) and 1.3 Te–O (2.31 Å) bonds per nm², for the two new faces together.", "The slab is bare and stoichiometric. A learned potential (PET-OMat) chose its cut and starting positions, from which r²SCAN relaxed it, with its middle held. A reconstruction may have been missed.", "The values leave out spin–orbit coupling.", "The remaining notes are on the crystal's structure and ground state.", "The gap in r²SCAN is typically 20 to 30% too narrow, by our tests."], "structure": {"cell": {"a": 6.94, "b": 11.176, "c": 10.588}, "sites": [["Ca", "8c", 0.0189, 0.1721, 0.01], ["C", "8c", 0.2353, 0.2385, 0.2439], ["Te", "8c", 0.0922, 0.5154, 0.8665], ["O", "8c", 0.0213, 0.6086, 0.0263], ["O", "8c", 0.1426, 0.1391, 0.2252], ["O", "8c", 0.1572, 0.5031, 0.4194], ["O", "8c", 0.2199, 0.7301, 0.8574], ["O", "8c", 0.2272, 0.6961, 0.6492]], "relaxed_in": "r²SCAN", "starting_structure": "a measured one from the Crystallography Open Database", "slab": {"atoms": 256, "thickness_A": 20.6, "surface_cell": {"a": 12.66, "b": 13.16, "gamma": 73.2}}}, "values": {"surface_energy_J_per_m2": 0.54, "ionisation_energy_eV": 6.59, "electron_affinity_eV": 2.11, "ionisation_energy_hse06_eV": 7.29, "electron_affinity_hse06_eV": 1.81, "gap_at_face_eV": 3.71, "filled_surface_states_above_valence_top_eV": 0.37, "empty_surface_states_below_conduction_bottom_eV": 0.4, "tensile_surface_stress_averaged_over_directions_N_per_m": 0.1, "outer_atoms_move_out_from_slab_middle_A": {"O": 0.04}}, "ground_state": {"method": "r²SCAN", "program": "dft", "energy_above_hull_meV_per_atom": 0, "magnetic_order": "none"}, "run_times": {"this_property": ["The learned potential PET-OMat, first guess at the structure, which DFT may not use (64 atoms): 18 s on 4 vCPUs (AMD EPYC).", "The learned potential PET-OMat, screening and relaxations of candidate slabs, 4 runs: from 6.0 min (at most 128 atoms, 1 face) to 24 min (at most 200 atoms, 6 faces) on 16 vCPUs, summing to 48 min.", "r²SCAN relaxation in a fixed cell, 6 runs (cell with vacuum): from 67 s (64 atoms, 6 k-points, 9 steps) to 7.0 min (256 atoms, 4 k-points, 7 steps) on 16 vCPUs, summing to 21 min.", "r²SCAN single point, 13 runs: from 15 s (64 atoms, 18 k-points) to 3.8 min (256 atoms, 4 k-points, cell with vacuum) on 16 vCPUs (Intel Xeon), summing to 17 min.", "r²SCAN single point with band energies, 4 runs: from 14 s (64 atoms, 12 k-points, bands at 1 k-point) to 16 min (256 atoms, 4 k-points, bands at 14 k-points, cell with vacuum) on 16 vCPUs (Intel Xeon), summing to 33 min.", "HSE06 single point with band energies (64 atoms, 12 k-points, bands at 1 k-point): 48 s on 32 vCPUs (Intel Xeon).", "HSE06 single point, 3 runs (cell with vacuum): from 99 s (64 atoms, 4 k-points) to 5.8 min (192 atoms, 1 k-point) on 16 vCPUs (Intel Xeon), summing to 11 min.", "Together these used 35 vCPU-hours.", "These runs were for 3 cuts of its faces together."]}}